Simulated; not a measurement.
{"formula": "Na3YSb2Te6", "space_group": "C2/m", "property": "Mössbauer parameters", "of": {"nucleus": "121Sb"}, "method": {"name": "r²SCAN+rVV10", "program": "dft", "known_error": "In our tests its isomer shifts missed 16 measured ones by 0.5 mm/s on average, and its quadrupole couplings missed 83 measured ones of various elements, three of them Sb's, by 10% in the median."}, "notes": ["The parameters are for atoms at rest. Velocities are for the γ ray of 37.13 keV. The coupling is eQVzz, for the ground level's tabulated quadrupole moment Q of −543 mb (Stone, IAEA, INDC(NDS)-0833, 2021).", "The isomer shift is against InSb, from the density at the nucleus by a straight line that is fitted to the measured shifts of 16 sites. In our tests that line put InSb itself at +0.47 mm/s, and not at zero. How well it ranks similar crystals hasn't been tested.", "Spin–orbit coupling is left out, which can move the gradients at and beside Sb and Te. In our tests it moved some heavy elements' by next to nothing, and Bi's in Bi₂Se₃ by over half.", "The remaining notes are on the crystal's structure and ground state.", "The gap in r²SCAN+rVV10 is typically 20 to 30% too narrow, by our tests.", "With spin–orbit coupling a gap in r²SCAN+rVV10 is usually too narrow, so it needn't be nearer the real one than the gap without."], "values": {"sites": {"Sb": {"isomer_shift_mm_per_s": -7.18, "quadrupole_coupling_mm_per_s": 0.3, "Vzz_1e21_V_per_m2": -0.69, "asymmetry": 0.03, "Vzz_axis": "at 53° to its shortest bond (to Te)"}}}, "structure": {"cell": {"a": 7.626, "b": 13.21, "c": 7.851, "beta": 108.87}, "sites": [["Na", "2a", 0, 0, 0], ["Na", "4g", 0, 0.33, 0], ["Y", "2d", 0, 0.5, 0.5], ["Sb", "4h", 0, 0.1664, 0.5], ["Te", "4i", 0.2434, 0, 0.7352], ["Te", "8j", 0.2449, 0.3324, 0.7329]], "relaxed_in": "r²SCAN+rVV10", "starting_structure": "a calculated one from the Alexandria database"}, "ground_state": {"method": "r²SCAN+rVV10", "program": "dft", "energy_above_hull_meV_per_atom": 3, "magnetic_order": "none"}, "notes_on_the_results": {"notes": ["By Löwdin's projections, Sb's valence shell holds 1.96 s and 2.59 p electrons, of which the p orbital along the axis of Vzz holds 0.87 electrons, and the two across it 0.86 each on average. These counts move charge from anions to cations, so they compare only between sites with like neighbours, and to about 0.03 electron. In our tests an imbalance of under 0.2 electron followed the gradient poorly. In a few test crystals an s electron was worth about −19 mm/s of shift, and a p electron +1."]}, "run_times": {"this_property": ["r²SCAN+rVV10 single point with electric field gradients (12 atoms, 108 k-points): 12 s on 16 vCPUs (Intel Xeon).", "r²SCAN+rVV10 single point (12 atoms, 108 k-points): 18 s on 16 vCPUs (Intel Xeon).", "Together these used 8.0 vCPU-minutes."]}}